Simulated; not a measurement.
{"material": "amorphous Si₅₆H₂₉N₁₅ at 2.368 g/cm³", "nominal_atomic_percent": {"H": 29.0, "N": 15.0, "Si": 56.0}, "how_its_cells_were_made": "Learned potentials (NEPs) cooled 6 melts of about 126 atoms (starting temperature 2600 to 3100 K) at 5.6 to 25 K/ps, at the stated density. Of several coolings of each, the amorphous one of lowest energy was annealed by the learned potential PET-MAD. The amorphous ones were 6 from NEP89. VASP, in r²SCAN+rVV10 without spin, then relaxed each glass's atoms at 0 K. Springs hindered gas molecules from forming while it was hot. The density is an input. So fast a quench leaves far more dangling bonds than a real film has, and the composition may really crystallise or unmix.", "cells": 6, "density": {"method": "It's an input.", "g_per_cm3": 2.37}, "pressure": {"method": "The static pressure at that density, in r²SCAN+rVV10 by our DFT code.", "known_error": "It was within 1.5 GPa of VASP's in 19 films. It depends on the quench, and isn't a prediction of a deposited film's stress.", "gpa": 5.8}, "thermal_conductivity": {"method": "Calculated by the harmonic theory of Allen and Feldman, in r²SCAN+rVV10 without spin, by our plane-wave PAW DFT code. That relaxed each cell's atoms again at its volume, to 0.003 eV/Å, and found its force constants by perturbation theory, at 500 eV and the k-point (¼, ¼, ¼). They were interpolated to 4×4×4 wavevectors, with the long-ranged forces of the Born charges. Those forces are left out in cells 4 and 6, and the levels there are smeared by 0.05 eV. A mode's diffusivity sums its couplings to the others by the heat flux, and we gave that sum's delta function a Gaussian's standard deviation of 1.2 to 1.3 meV, which is four spacings of the lower half of the modes. The modes have Bose–Einstein statistics, and the structure is frozen at every temperature. Anharmonicity, the long free paths of sound waves, any electrons' heat and a film's interfaces are left out.", "known_error": "It failed its check, and can read far too low. For 17 films of silicon nitride, silicon and carbon at room temperature, it gave a median 0.7 of the measured value, and 0.4 to 1.0 for eight in ten. It told them apart no better than one constant does. Hydrogenated silicon came out at a third of the measured value, and a bulk diamond-like carbon at under a tenth. Three carbon films read 0.8 to 1.5 at room temperature, and 0.4 to 0.9 at 100 K.", "numerical_tests": "In tests on ten networks' cells, more k-points moved the value at 300 K by 1% or less, and the Born charges' forces by up to 3%. Twice the atoms raised silicon's by 11%. VASP's force constants, with our own sum, agreed within about 1% in one cell.", "cautions": ["Some of these results are doubtful; see the notes after them."], "at_300_k_w_per_m_k": 0.644, "its_standard_error_over_the_cells": 0.01, "by_cell_at_300_k_w_per_m_k": {"1": 0.644, "2": 0.649, "3": 0.668, "4": 0.666, "5": 0.651, "6": 0.583}, "thermal_diffusivity_at_300_k_mm2_per_s": 0.336, "by_temperature_w_per_m_k": {"100 K": 0.36, "150 K": 0.481, "200 K": 0.557, "250 K": 0.608, "300 K": 0.644, "400 K": 0.687, "500 K": 0.712, "600 K": 0.727}, "notes_on_the_results": {"cautions": ["In cells 1, 2, 3 and 5, halving or doubling the Gaussian changes the value at 100 K by 10 to 14%.", "Cell 6: Its response to a field was very uneven, or off by over 10% by the program's estimate, so it was run again without the field."]}}, "minimum_thermal_conductivity": {"method": "Cahill and Pohl's formula, for comparison, with the speeds of sound from Voigt's averages of VASP's r²SCAN+rVV10 elastic constants. For those a learned potential proposed how the ions follow a strain.", "known_error": "For 17 films, the value at 300 K was a median 0.75 of the measured one, and 0.55 to 1.5 for eight in ten. It told them apart no better than one constant does.", "longitudinal_and_transverse_speeds_km_per_s": [7.56, 4.16], "at_300_k_w_per_m_k": 1.3, "at_high_temperature_w_per_m_k": 1.6}, "thermodynamics": {"method": "Our harmonic sums over the same r²SCAN+rVV10 modes of our DFT code, at constant volume.", "known_error": "They weren't checked against measurements. They leave out anharmonicity, expansion, the glass transition and the configurational entropy.", "heat_capacity_j_per_g_k": {"100 K": 0.278, "150 K": 0.446, "200 K": 0.591, "250 K": 0.712, "300 K": 0.809, "400 K": 0.948, "500 K": 1.04, "600 K": 1.11}, "vibrational_entropy_at_300_k_j_per_k_and_mole_of_atoms": 13.4, "zero_point_energy_mev_per_atom": 121.0}, "vibrations": {"method": "Our sums over the same harmonic r²SCAN+rVV10 modes and Allen–Feldman diffusivities of our DFT code, with the cells pooled. A participation ratio is 1 where all atoms share a mode's energy equally.", "known_error": "They weren't checked against measurements. In four cells of various glasses, VASP's wavenumbers agreed within about 5 cm⁻¹ (root mean square). So small a cell describes the lowest band poorly, and overstates a localised mode's participation ratio.", "columns": ["per cent of the modes", "their mean diffusivity in mm²/s", "per cent of the conductivity at 300 K", "their mean participation ratio at Γ", "per cent of the infrared intensity at Γ, by the Born charges of cells 1, 2, 3 and 5"], "by_wavenumber_per_cm": {"0 to 200": [18.3, 0.622, 55.9, 0.34, 1.4], "200 to 400": [20.5, 0.345, 30.5, 0.34, 3.0], "400 to 600": [23.2, 0.136, 10.5, 0.23, 8.0], "600 to 800": [11.8, 0.062, 1.6, 0.1, 23.9], "800 to 1000": [13.2, 0.077, 1.4, 0.13, 35.9], "1000 to 1200": [3.2, 0.033, 0.1, 0.06, 8.4], "1200 to 1400": [0.1, 0.0, 0.0, 0.01, 0.2], "1600 to 1800": [0.1, 0.019, 0.0, 0.01, 2.0], "1800 to 2000": [0.4, 0.003, 0.0, 0.01, 4.1], "2000 to 2200": [3.5, 0.003, 0.0, 0.01, 7.0], "2200 to 2400": [5.3, 0.004, 0.0, 0.01, 5.4], "3200 to 3400": [0.1, 0.0, 0.0, 0.01, 0.3], "3400 to 3600": [0.2, 0.0, 0.0, 0.01, 0.4]}}, "dielectric_response": {"method": "Perturbation theory in r²SCAN+rVV10 by our DFT code, on a shifted 2×2×2 mesh, with the ions' part from the harmonic modes at Γ. One soft mode can dominate that part in a cell, so these are medians over cells 1, 2, 3 and 5.", "known_error": "These weren't checked against measurements, and defect levels in a quenched cell's gap can inflate them. In 16 cells the electronic constant was a median 7% above that of a method in VASP, and the static one 11%.", "electronic_dielectric_constant": 11.7, "static_dielectric_constant": 15.9, "mean_born_charges_e": {"H": -0.6, "N": -3.08, "Si": 1.14}}, "run_times": ["r²SCAN+rVV10 relaxation, perturbation theory with a field and Allen–Feldman sums in our DFT code, 5 runs (123 to 128 atoms): 826 to 1,813 s each on 16 vCPUs (AMD EPYC).", "r²SCAN+rVV10 relaxation, perturbation theory and Allen–Feldman sums in our DFT code, 2 runs (127 atoms): 1,461 to 1,691 s each on 16 vCPUs (AMD EPYC)."]}